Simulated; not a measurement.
{"formula": "Rb3Lu(AsO4)2", "space_group": "P-3m1", "property": "refractive index and optical absorption", "method": {"name": "r²SCAN by independent particles, moved to HSE06's gap, without excitons, local fields, phonons or spin–orbit coupling", "program": "dft", "known_error": "In our tests on 54 crystals with direct gaps over 1.2 eV, it missed the refractive index measured below the gap by 3% on average, while Abbe numbers were about a quarter too high, and absorption near the edge was often only half the measured."}, "notes": ["r²SCAN puts lutetium's filled 4f level too high, so it may form the valence top here or mix into it, where a real crystal's doesn't.", "The remaining notes are on the crystal's structure and ground state.", "The gap in r²SCAN is typically 20 to 30% too narrow, by our tests."], "values": {"refractive_index_at_long_wavelengths": 1.68, "electronic_permittivity": 2.82, "refractive_index_at_589_nm": 1.7, "refractive_index_at_589_nm_by_polarisation": {"across c": 1.69, "along c": 1.7}, "birefringence_at_long_wavelengths": 0.005, "birefringence_at_589_nm": 0.005, "abbe_number": 56, "onset_of_direct_absorption_at_1_per_μm_eV": 6.46, "onset_above_band_gap_eV": 0.82, "onset_of_direct_absorption_at_10_per_μm_eV": 6.92, "direct_absorption_at_589_nm_per_μm": 0, "efficiency_of_an_ideal_solar_cell_0.5_μm_thick_by_direct_absorption_percent": 0.0}, "structure": {"cell": {"a": 5.866, "c": 7.97}, "sites": [["Rb", "1a", 0, 0, 0], ["Rb", "2d", "1/3", "2/3", 0.2805], ["Lu", "1b", 0, 0, 0.5], ["As", "2d", "1/3", "2/3", 0.7359], ["O", "2d", "1/3", "2/3", 0.943], ["O", "6i", 0.1767, 0.8233, 0.6596]], "relaxed_in": "r²SCAN", "starting_structure": "a calculated one, made by putting other elements into a structure from the Materials Project or the Crystallography Open Database and relaxing it with the learned potential PET-OMat"}, "ground_state": {"method": "r²SCAN", "program": "dft", "energy_above_hull_meV_per_atom": 7, "magnetic_order": "none"}, "notes_on_the_results": {"notes": ["Every transition is moved up by 1.12 eV, which makes the least direct gap 5.82 eV, as in HSE06. The band gap in HSE06 is 5.64 eV, and without phonons nothing is absorbed between the two.", "The transition across r²SCAN's least direct gap, at Γ, is weak: its Kane energy 2|p|²/m is 0.37 eV, as a mean over polarisations (0.55 across c and 0.00 along c). That is summed over the 2 transitions within about 0.03 eV of the lowest. The first transition at that point whose mean Kane energy is 1 eV or more lies 0.66 eV higher.", "Direct absorption that is under 1 per μm, but can still matter in a thick piece, begins at the least direct gap of 5.82 eV.", "The polarisations' onsets lie close together: their spread, from where one reaches 1 per μm to where all do, is 0.04 eV.", "Up to 13 eV, the mean ε₂, smoothed by 0.1 eV, has peaks of 4.0 at 8.9 eV and 2.5 at 11.4 eV.", "The onsets share the error of HSE06's gap. In our tests on crystals other than halides to which it gave 4 to 6 eV, HSE06 missed 14 measured band gaps by 0.4 eV on average, nearly always too narrow, and 28 edges of absorption by as much, either way.", "The remaining notes are on the crystal's structure and ground state.", "The crystal lies 7 meV per atom above another structure of this formula, one built by analogy with a form of K₃LaAs₂O₈, in space group P2_1/m."]}, "run_times": {"this_property": ["HSE06 single point with band energies (14 atoms, 36 k-points, bands at 3 k-points): 14 s on 16 vCPUs (AMD EPYC).", "r²SCAN single point with independent-particle optics (14 atoms, 100 k-points, 119 bands, k·p interpolation between the k-points): 25 s on 4 vCPUs (AMD EPYC).", "r²SCAN single point with independent-particle optics (14 atoms, 100 k-points, 1 k-point for the optics, 35 empty bands): 10 s on 4 vCPUs (AMD EPYC).", "Together these used 6.1 vCPU-minutes."]}}